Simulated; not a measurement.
{"formula": "Sc2SeS2", "space_group": "Immm", "property": "point defect", "of": {"defect": "interstitial S"}, "method": {"name": "HSE06 supercell at one k-point, with the atoms held where r²SCAN left them after a search in PBEsol, and corrected for its size", "program": "VASP 6.6.1, with our DFT code for the band gap and the permittivities, and pydefect 0.10.1 for the correction", "known_error": "This sort of defect wasn't checked systematically, but donors' levels deeper than 0.1 eV were 0.3 eV from measured ones on average, and anion vacancies' 0.5 eV."}, "notes": ["Charges from +4 to −2 were calculated, in a supercell of 50 atoms whose images lie 10.9 Å apart. There, at one mean-value k-point, away from Γ, VASP relaxed 23 defect structures with PBEsol, and then, with r²SCAN, the best at each charge that the defect held. A relaxation stops, often at its first step in the second functional, once it is predicted to gain under 4 meV more in the first or 8 meV in the second, and that gain is counted. One that runs out of steps may have up to 50 meV left. The size correction (after Kumagai and Oba) uses a static permittivity of 15 to 22 by axis.", "VASP then ran HSE06 on six of the defect's structures and on the perfect cell, with the atoms held. Those are the states that were stable in r²SCAN or might become so, and the hybrid hasn't tested any other charge. The valence-band top is the perfect cell's highest level, moved by r²SCAN's step from its k-point to the true top, and the gap of 2.1 eV is HSE06's by our DFT code.", "Each charge's spin was chosen at a k-point that splits degenerate levels, and in PBEsol unless another came close there, so a higher one may be the true one. Only its likeliest places were calculated, so a lower one may have been missed. Only the nearest neighbours are listed, so longer bonds may be left out.", "The remaining notes are on the crystal's structure and ground state.", "The gap in r²SCAN is typically 20 to 30% too narrow, by our tests."], "caution": "Some of these results are doubtful; see the notes after them.", "structure": {"cell": {"a": 3.765, "b": 5.112, "c": 11.86}, "sites": [["Sc", "4i", 0, 0, 0.1631], ["Se", "2b", 0, 0.5, 0.5], ["S", "4j", 0.5, 0, 0.3098]], "relaxed_in": "r²SCAN", "starting_structure": "a calculated one, made by putting other elements into a structure from the Materials Project or the Crystallography Open Database and relaxing it with the learned potential PET-OMat"}, "values": {"host_band_gap_eV": 2.13, "stable_charges": [2, 0, -1], "further_charges_may_be_stable": true, "transition_levels": [{"charges": "+2/0", "above_valence_band_eV": 0.07, "below_conduction_band_eV": 2.06}, {"charges": "0/-1", "above_valence_band_eV": 2.11, "below_conduction_band_eV": 0.02}]}, "ground_state": {"method": "r²SCAN", "program": "our DFT code", "energy_above_hull_meV_per_atom": 13, "magnetic_order": "none"}, "notes_on_the_results": {"notes": ["As the Fermi level rises through the gap, the defect's charge goes from +2 to 0, then −1. (+2/0) lies 0.07 eV above the valence-band top and 2.06 eV below the conduction-band bottom. It takes more than one electron at once, but there the charge +1 lies 0.06 eV higher, so near that a negative U isn't shown. (0/−1) lies 2.11 eV above the valence-band top and 0.02 eV below the conduction-band bottom.", "Counting from the valence-band top, the study from r²SCAN's energies, in the same gap, has (+1/0) at 0.03 eV; (0/−1) at 1.96 eV.", "At a charge of −1, with one unpaired electron and 78% of the atoms' spin on one Se and one S, it has 1 Se at 2.58 Å and 4 Sc at 2.74 to 2.78 Å, and one Se atom has moved 1.4 Å away from it. At a charge of 0, it has 1 Se at 2.23 Å, and one Se atom has moved 1.2 Å away from it. At a charge of +2, it has 1 S at 2.12 Å and 1 Se at 2.29 Å.", "That near the valence-band top, and at so high a charge, (+2/0) may not lie in the gap at all, given the error of the correction for the cell's size.", "The level (0/−1) lies so near the conduction-band bottom that the charge −1 may not be stable."]}, "run_times": {"this_property": ["Our DFT code, r²SCAN single point (5 atoms, 72 k-points): 5 s on 4 vCPUs (AMD EPYC).", "Our DFT code, HSE06 single point with band energies (5 atoms, 72 k-points, bands at 3 k-points): 80 s on 16 vCPUs (AMD EPYC).", "Our DFT code, r²SCAN single point with band energies (5 atoms, 243 k-points, bands at 4 k-points): 9 s on 4 vCPUs (AMD EPYC).", "Our DFT code, r²SCAN DFPT Γ-point phonons, permittivity and Born charges with their ground state (5 atoms, 144 k-points, further k-points of its own for the field's response): 17 s on 16 vCPUs (AMD EPYC).", "pydefect, finite-size charge corrections, 29 runs: 2 to 3 s each on 4 vCPUs (AMD EPYC), summing to 67 s.", "Its runs, timed or not, include those on the perfect crystal, and the semilocal search for the defect's structures."]}}